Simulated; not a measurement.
{"material": "amorphous SiO₂/largely crystalline HfO₂ with an oxide layer of 50% Nb and 50% W", "family": "dipole layers between amorphous silica and largely crystalline hafnia", "design": {"dopant": "W", "codopant": "Nb", "share": 50}, "added_cations_1e14_per_cm2": {"Nb": 3.63, "W": 3.63}, "method": "Learned potentials made this structure. NEP89 quenched the two films, and PET-MAD relaxed them, and then, with every mass set to 25 u, melted the middle of the stack at 5000 K, held it at 3200 K for 4.5 ps, cooled it to 1400 K in 9 ps and then to 100 K, and relaxed it. r²SCAN at 500 eV (PAW, Γ point, dipole correction) then relaxed it for up to 12 steps, towards 0.12 eV/Å. Atoms tagged 0 stayed where the potentials put them, and those tagged 2 moved as one body. The undoped stacks' and crystalline oxides' values were calculated beforehand in the DFT code, with the same PAW files. A threshold shift is the vacuum step of a blank, which is the same stack with a layer of HfO₂, less this stack's.", "check_against_measurements": "This method missed its check: for six elements, differences between mean shifts were 0.32 V off, where 0.25 was allowed and predicting no change gives 0.44. That supports a large change's direction, and not its size. The other quantities are unchecked. No measured shift was compared for Nb. No measured shift was compared for W.", "limits": "There is no silicon channel, gate metal or fixed charge, and the layer was put at the interface by hand. The potentials have no explicit long-range electrostatics. PET-MAD's energies favour large dipoles more than r²SCAN's do, so it probably exaggerates differences between layers. The slab's free faces can set its gap. The melt's height is fixed by an assumed volume for each oxide, which the added thickness mostly repeats.", "note": "This is one small glass. Its step scatters from glass to glass by 0.6 to 1.2 V, depending on the layer, so only the mean of many is a prediction. A state's shares are as the DFT code divides it among the atoms, and another division would give other shares.", "zero_of_the_shifts": "The blank only adds HfO₂ to HfO₂, which should shift nothing, yet its vacuum step lies 0.26 ± 0.05 V from that of the stack with no layer, for an unknown cause. So the zero of these shifts is unsure by about that much, and those from the blank were mostly more negative than the measured ones. This layer's mean shift is negative from the blank and positive from the stack with no layer, so the calculation doesn't show which way it moves a threshold.", "threshold_shift_of_all_cells_V": {"mean": -0.251, "standard_error": 0.067, "cells": 125, "mean_from_the_stack_with_no_layer": 0.015}, "r2SCAN": {"vacuum_step_hafnia_less_silica_eV": 0.074, "slab_gap_eV": 1.929, "highest_filled_state_shares": {"O": 0.95, "Si": 0.0, "Hf": 0.05, "W": 0.0, "Nb": 0.0}, "lowest_empty_state_shares": {"O": 0.33, "Si": 0.01, "Hf": 0.01, "W": 0.15, "Nb": 0.51}, "threshold_shift_V": -1.426, "largest_force_left_eV_per_angstrom": 0.097, "dopants": {"Nb": {"effective_coordination_number": 4.61, "oxygen_bond_angstrom": 1.922, "share_of_its_oxygens_on_Si": 0.16, "share_of_its_oxygens_on_Hf": 0.42}, "W": {"effective_coordination_number": 4.42, "oxygen_bond_angstrom": 1.828, "share_of_its_oxygens_on_Si": 0.11, "share_of_its_oxygens_on_Hf": 0.47}}, "Si_O_Si_bridges": 45, "oxygens_on_one_Si": 6, "O_O_bonds": 0}, "structure_from_the_learned_potentials": {"cell_angstrom": [10.5, 10.5, 30.0], "elements": "O O O O Si O O Si O Si O Si O O O O O Si Si O O Si Si Si O Si O O O Si O O O Si Si O O O Si O Si O O Si O Si O O Si O O O O O Si O O O O O O Si O Si Si O O O Si O O Si O O Hf O O O O O Hf O Hf Hf O O O Hf Hf O Hf Hf O O Hf Hf O O O O O O O O O Hf O O Hf Hf O O O O O O O Hf O O O Hf Hf Hf O Hf Hf O O O Hf O O O Hf O O O Hf O Hf O Hf O O O O O O O O O O O W Nb O O W O O O Nb W O O O W O O O O Nb Nb", "tags": "111010101100111010101010011111110101000001110000000000011001110011110001112212122212112122222111111122121221212212112121112111222212211221112122111111111111111111111111111111", "positions_angstrom": [[2.695, 6.067, 11.208], [7.918, 8.355, 9.644], [1.144, 3.325, 14.631], [5.884, 2.443, 5.424], [3.04, 0.656, 11.093], [0.564, 1.267, 5.339], [6.669, 2.658, 11.706], [8.22, 1.629, 8.224], [8.616, 5.907, 9.234], [4.017, 5.509, 10.386], [4.979, 0.571, 7.19], [3.121, 4.092, 7.607], [5.458, 0.204, 13.924], [0.479, 8.57, 9.923], [1.035, 8.56, 12.776], [8.508, 2.124, 5.185], [9.405, 9.484, 11.609], [9.2, 8.319, 5.802], [1.512, 7.914, 8.879], [8.0, 7.351, 5.196], [5.689, 1.146, 9.64], [5.835, 0.018, 8.443], [7.925, 9.079, 11.101], [1.862, 1.843, 8.702], [3.276, 1.653, 5.556], [4.38, 7.877, 8.94], [8.247, 1.753, 9.825], [3.489, 4.833, 9.012], [10.278, 6.094, 11.149], [1.247, 5.667, 10.561], [9.354, 3.736, 10.656], [1.281, 6.311, 9.057], [7.012, 6.582, 7.473], [8.914, 5.29, 10.696], [3.934, 6.487, 6.094], [2.954, 8.459, 9.407], [9.583, 1.3, 7.421], [5.411, 6.386, 5.4], [4.66, 1.943, 6.374], [0.157, 7.94, 5.152], [6.974, 6.236, 5.871], [0.415, 2.274, 12.292], [1.589, 10.45, 11.24], [0.23, 2.936, 10.802], [1.915, 0.639, 7.61], [9.534, 1.0, 5.818], [1.792, 3.168, 7.739], [2.84, 7.321, 5.235], [8.152, 7.243, 8.433], [7.395, 0.229, 8.036], [2.162, 9.77, 5.349], [4.149, 7.168, 7.536], [7.429, 4.682, 5.553], [3.195, 5.057, 6.319], [1.643, 8.293, 5.732], [4.288, 10.172, 11.42], [4.917, 6.822, 10.031], [9.048, 9.944, 5.55], [7.467, 2.858, 7.466], [7.564, 5.239, 11.603], [4.982, 4.533, 11.195], [6.893, 1.464, 10.678], [4.41, 3.12, 7.463], [1.981, 0.748, 5.965], [6.338, 4.232, 12.035], [0.514, 1.871, 9.627], [5.467, 9.041, 8.843], [3.085, 1.499, 9.711], [7.337, 3.072, 5.858], [9.196, 7.953, 7.405], [1.437, 8.235, 7.329], [0.505, 9.242, 11.399], [7.559, 0.524, 21.119], [0.44, 8.643, 21.227], [2.204, 0.517, 24.42], [0.451, 6.915, 24.844], [5.04, 4.033, 18.812], [2.207, 9.763, 22.836], [7.199, 8.567, 21.134], [5.704, 9.771, 22.832], [9.203, 0.518, 24.418], [5.704, 7.244, 23.033], [9.379, 9.863, 20.618], [5.704, 0.52, 24.416], [7.276, 3.438, 21.202], [5.895, 1.306, 19.263], [5.704, 1.994, 23.026], [7.621, 2.004, 19.832], [7.455, 8.357, 23.316], [7.454, 4.475, 24.789], [5.704, 5.77, 24.421], [0.455, 3.103, 23.318], [3.955, 4.474, 24.792], [0.379, 4.982, 19.049], [7.286, 7.644, 19.337], [4.676, 4.111, 15.029], [3.718, 0.359, 19.987], [1.916, 7.208, 15.07], [0.522, 5.302, 16.245], [9.192, 0.884, 19.181], [0.454, 4.473, 24.789], [9.204, 7.239, 23.023], [2.259, 3.194, 19.32], [7.457, 6.917, 24.843], [8.983, 8.584, 19.193], [7.455, 3.107, 23.315], [2.204, 7.236, 23.03], [5.806, 10.049, 16.512], [3.953, 8.355, 23.32], [9.384, 4.895, 20.741], [7.454, 9.725, 24.791], [0.452, 9.722, 24.786], [4.161, 7.52, 17.184], [2.204, 1.986, 23.028], [4.277, 3.108, 21.138], [4.022, 8.744, 21.271], [3.952, 6.916, 24.848], [5.547, 4.851, 20.722], [9.205, 1.989, 23.028], [3.852, 5.72, 21.115], [5.654, 9.029, 19.022], [2.04, 4.964, 20.741], [3.953, 3.106, 23.317], [3.958, 9.48, 17.936], [3.753, 8.423, 13.236], [0.265, 2.212, 19.448], [2.204, 5.766, 24.421], [5.703, 4.522, 22.834], [3.953, 1.666, 24.844], [3.955, 9.724, 24.793], [4.087, 2.278, 19.325], [7.453, 1.668, 24.841], [9.202, 9.766, 22.833], [3.232, 9.732, 15.65], [5.643, 10.065, 20.76], [9.205, 4.516, 22.832], [0.454, 1.664, 24.847], [7.281, 7.565, 17.147], [2.19, 9.518, 20.676], [0.442, 3.334, 21.187], [9.204, 5.769, 24.415], [9.057, 3.383, 19.358], [0.455, 8.352, 23.315], [2.206, 4.515, 22.836], [2.351, 8.912, 18.777], [3.837, 1.062, 17.401], [3.126, 4.947, 13.944], [8.352, 9.402, 15.235], [0.345, 5.565, 13.45], [5.683, 2.484, 15.857], [5.503, 6.388, 19.122], [3.158, 4.499, 16.585], [6.905, 8.246, 12.061], [3.021, 1.825, 12.263], [1.739, 1.977, 13.614], [5.425, 9.297, 12.763], [5.986, 4.352, 13.586], [7.088, 0.005, 11.406], [4.399, 5.837, 17.783], [5.982, 8.089, 14.438], [1.366, 0.365, 14.194], [0.683, 2.668, 17.478], [4.647, 1.025, 15.671], [6.908, 8.72, 15.843], [1.377, 4.055, 10.608], [5.47, 5.361, 16.339], [3.418, 2.188, 14.694], [1.49, 5.367, 14.67], [0.792, 0.526, 20.431], [2.77, 5.688, 18.698], [0.467, 5.982, 21.273], [7.667, 5.913, 20.332], [1.411, 4.348, 17.668], [2.289, 8.823, 14.269]]}, "structure_after_r2SCAN": {"cell_angstrom": [10.5, 10.5, 30.0], "elements": "O O O O Si O O Si O Si O Si O O O O O Si Si O O Si Si Si O Si O O O Si O O O Si Si O O O Si O Si O O Si O Si O O Si O O O O O Si O O O O O O Si O Si Si O O O Si O O Si O O Hf O O O O O Hf O Hf Hf O O O Hf Hf O Hf Hf O O Hf Hf O O O O O O O O O Hf O O Hf Hf O O O O O O O Hf O O O Hf Hf Hf O Hf Hf O O O Hf O O O Hf O O O Hf O Hf O Hf O O O O O O O O O O O W Nb O O W O O O Nb W O O O W O O O O Nb Nb", "tags": "111010101100111010101010011111110101000001110000000000011001110011110001112212122212112122222111111122121221212212112121112111222212211221112122111111111111111111111111111111", "positions_angstrom": [[2.685, 6.068, 11.216], [7.908, 8.364, 9.631], [1.081, 3.062, 14.721], [5.884, 2.443, 5.424], [3.04, 0.604, 11.118], [0.564, 1.267, 5.339], [6.632, 2.638, 11.702], [8.22, 1.629, 8.224], [8.593, 5.914, 9.275], [4.005, 5.502, 10.401], [4.979, 0.571, 7.19], [3.121, 4.092, 7.607], [5.42, 0.008, 14.001], [0.453, 8.582, 9.887], [1.026, 8.397, 12.711], [8.508, 2.124, 5.185], [9.406, 9.433, 11.626], [9.2, 8.319, 5.802], [1.501, 7.903, 8.88], [8.0, 7.351, 5.196], [5.682, 1.126, 9.648], [5.835, 0.018, 8.443], [7.917, 9.076, 11.102], [1.862, 1.843, 8.702], [3.276, 1.653, 5.556], [4.372, 7.874, 8.944], [8.231, 1.784, 9.813], [3.488, 4.825, 9.017], [10.259, 6.09, 11.184], [1.228, 5.661, 10.593], [9.366, 3.732, 10.687], [1.264, 6.306, 9.08], [7.012, 6.582, 7.473], [8.893, 5.276, 10.739], [3.934, 6.487, 6.094], [2.943, 8.448, 9.409], [9.583, 1.3, 7.421], [5.411, 6.386, 5.4], [4.66, 1.943, 6.374], [0.157, 7.94, 5.152], [6.974, 6.236, 5.871], [0.426, 2.21, 12.291], [1.587, 10.394, 11.271], [0.241, 2.922, 10.833], [1.915, 0.639, 7.61], [9.534, 1.0, 5.818], [1.792, 3.168, 7.739], [2.84, 7.321, 5.235], [8.152, 7.243, 8.433], [7.395, 0.229, 8.036], [2.162, 9.77, 5.349], [4.149, 7.168, 7.536], [7.429, 4.682, 5.553], [3.195, 5.057, 6.319], [1.643, 8.293, 5.732], [4.28, 10.103, 11.45], [4.903, 6.815, 10.03], [9.048, 9.944, 5.55], [7.467, 2.858, 7.466], [7.545, 5.192, 11.655], [4.965, 4.547, 11.236], [6.892, 1.454, 10.676], [4.41, 3.12, 7.463], [1.981, 0.748, 5.965], [6.302, 4.196, 12.088], [0.515, 1.884, 9.623], [5.456, 9.037, 8.82], [3.064, 1.452, 9.727], [7.337, 3.072, 5.858], [9.196, 7.953, 7.405], [1.437, 8.235, 7.329], [0.497, 9.186, 11.394], [7.381, 0.175, 21.221], [0.27, 8.33, 21.328], [2.022, 0.178, 24.53], [0.27, 6.576, 24.954], [4.866, 3.714, 18.902], [2.026, 9.424, 22.945], [6.978, 8.207, 21.233], [5.523, 9.432, 22.942], [9.022, 0.179, 24.528], [5.523, 6.905, 23.143], [9.223, 9.546, 20.724], [5.522, 0.181, 24.526], [7.069, 3.093, 21.306], [5.717, 0.998, 19.372], [5.522, 1.655, 23.136], [7.446, 1.662, 19.951], [7.274, 8.018, 23.426], [7.273, 4.136, 24.899], [5.522, 5.431, 24.531], [0.274, 2.764, 23.428], [3.774, 4.135, 24.902], [0.161, 4.662, 19.049], [7.114, 7.32, 19.448], [4.627, 3.853, 15.094], [3.555, 0.036, 20.089], [1.89, 6.969, 15.016], [0.446, 5.065, 16.258], [9.029, 0.559, 19.29], [0.273, 4.134, 24.899], [9.023, 6.9, 23.133], [2.086, 2.873, 19.377], [7.276, 6.578, 24.953], [8.803, 8.263, 19.313], [7.274, 2.768, 23.425], [2.023, 6.897, 23.14], [5.698, 9.781, 16.591], [3.772, 8.016, 23.43], [9.233, 4.563, 20.851], [7.273, 9.386, 24.901], [0.271, 9.384, 24.896], [4.006, 7.197, 17.278], [2.023, 1.647, 23.138], [4.059, 2.799, 21.247], [3.845, 8.419, 21.372], [3.771, 6.577, 24.958], [5.391, 4.534, 20.841], [9.024, 1.65, 23.138], [3.696, 5.397, 21.224], [5.484, 8.712, 19.113], [1.909, 4.595, 20.862], [3.772, 2.767, 23.427], [3.809, 9.143, 18.05], [3.722, 8.257, 13.237], [0.092, 1.896, 19.513], [2.022, 5.427, 24.531], [5.522, 4.183, 22.944], [3.772, 1.327, 24.954], [3.774, 9.385, 24.903], [3.915, 1.965, 19.448], [7.272, 1.328, 24.951], [9.02, 9.428, 22.943], [3.138, 9.501, 15.647], [5.454, 9.722, 20.884], [9.024, 4.177, 22.942], [0.273, 1.325, 24.957], [7.115, 7.275, 17.229], [2.015, 9.202, 20.791], [0.288, 3.013, 21.266], [9.022, 5.43, 24.525], [8.886, 3.049, 19.489], [0.274, 8.013, 23.425], [2.025, 4.176, 22.946], [2.208, 8.59, 18.879], [3.694, 0.761, 17.491], [3.068, 4.634, 13.956], [8.309, 9.167, 15.452], [0.347, 5.259, 13.454], [5.584, 2.226, 15.949], [5.322, 6.074, 19.239], [3.022, 4.272, 16.574], [6.896, 8.228, 12.047], [3.036, 1.762, 12.292], [1.721, 1.802, 13.637], [5.37, 9.157, 12.811], [5.924, 4.224, 13.644], [7.136, 0.012, 11.388], [4.256, 5.504, 17.876], [5.979, 7.898, 14.443], [1.332, 0.163, 14.139], [0.522, 2.37, 17.537], [4.543, 0.757, 15.808], [6.828, 8.462, 15.932], [1.377, 4.052, 10.632], [5.384, 5.055, 16.461], [3.361, 1.921, 14.748], [1.461, 5.116, 14.718], [0.644, 0.218, 20.509], [2.62, 5.316, 18.77], [0.336, 5.647, 21.306], [7.503, 5.576, 20.427], [1.242, 4.056, 17.728], [2.224, 8.615, 14.256]]}, "run_times": ["melt and quench of 2 cells with the learned potential PET-MAD, 64 runs (174 atoms): 2,181 to 5,642 s each on 4 vCPUs (AMD EPYC, Intel Xeon).", "r²SCAN relaxation, 128 runs (174 atoms): 111 to 949 s each on 16 vCPUs (AMD EPYC, Intel Xeon).", "HSE06 single point, 4 runs (174 atoms): 442 to 530 s each on 16 vCPUs (AMD EPYC)."]}